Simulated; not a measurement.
{"formula": "Au3SnP7", "space_group": "P2_1/m", "property": "point defect", "of": {"defect": "N on P's site", "site": ["P", "4f", 0.1653, 0.0788, 0.8337]}, "method": {"name": "HSE06 supercell at one k-point, with the atoms held where r²SCAN left them after a search in PBEsol, and corrected for its size", "program": "VASP 6.6.1, with our DFT code for the band gap and the permittivities, and pydefect 0.10.1 for the correction"}, "notes": ["An electron that might trap itself beside it wasn't sought. Only the nearest neighbours are listed, so longer bonds may be left out."], "caution": "The crystal's structure or ground state is in some doubt; see the notes after the results.", "values": {"host_band_gap_eV": 0.47, "stable_charges": [0], "transition_levels": []}, "structure": {"cell": {"a": 6.331, "b": 11.06, "c": 6.449, "beta": 108.72}, "sites": [["Au", "2e", 0.0715, 0.25, 0.3157], ["Au", "4f", 0.3146, 0.6, 0.6881], ["Sn", "2e", 0.69, 0.25, 0.9585], ["P", "2e", 0.2635, 0.25, 0.7146], ["P", "4f", 0.1653, 0.0788, 0.8337], ["P", "4f", 0.2004, 0.5882, 0.2908], ["P", "4f", 0.2812, 0.0917, 0.195]], "relaxed_in": "r²SCAN", "starting_structure": "a calculated one from the Materials Project"}, "ground_state": {"method": "r²SCAN", "program": "our DFT code", "energy_above_hull_meV_per_atom": 0, "magnetic_order": "none"}, "notes_on_the_results": {"notes": ["Charges from +2 to −2 were calculated, in a supercell of 66 atoms whose images lie 10.4 Å apart. There, at one mean-value k-point, away from Γ, VASP relaxed 20 defect structures with PBEsol, and then, with r²SCAN, the best at each charge that the defect held. A relaxation stops, often at its first step in the second functional, once it is predicted to gain under 4 meV more in the first or 8 meV in the second, and that gain is counted. One that runs out of steps may have up to 50 meV left. The size correction (after Kumagai and Oba) uses a static permittivity of 16.7 to 19.2 by axis, from our DFT code's perturbation theory with r²SCAN. That functional gives this crystal a direct gap of only 0.41 eV, so the permittivity is a rough one, from a coarse k-mesh that avoids the points of high symmetry. Of three sites it is on the one that is lowest at a charge of 0, by 0.45 and 0.50 eV in PBEsol. Its other charges were started only there, and on another site its levels may differ. Of the four sites that P has, only three were calculated.", "VASP then ran HSE06 on one of the defect's structures and on the perfect cell, with the atoms held. Those are the states that were stable in r²SCAN or might become so, and the hybrid hasn't tested any other charge. The valence-band top is the perfect cell's highest level, moved by r²SCAN's step from its k-point to the true top, and the gap of 0.5 eV is HSE06's by our DFT code. These values leave out spin–orbit coupling, which widens the ground state's gap by 0.02 eV.", "The defect is neutral at every Fermi level, with no level found in the gap. No positive state was found to be stable in the gap. No negative state was found to be stable in the gap.", "Counting from the valence-band top, the study from r²SCAN's energies, in the same gap, has no level in the gap.", "At a charge of 0, it has 3 P at 1.75 to 1.81 Å, where P had 3 P at 2.20 Å and 1 Au at 2.50 Å (of which 1 Au is now 3.53 Å away), and lies 0.5 Å off the site.", "The remaining notes are on the crystal's structure and ground state.", "In r²SCAN, a gap as narrow as this crystal's is often half the real one, or less."], "on_the_method": {"known_error": "This sort of defect wasn't checked systematically, but donors' levels deeper than 0.1 eV were 0.3 eV from measured ones on average, and anion vacancies' 0.5 eV."}}, "run_times": {"this_property": ["Our DFT code, r²SCAN single point (22 atoms, 24 k-points): 18 s on 4 vCPUs (AMD EPYC).", "Our DFT code, HSE06 single point with band energies, 3 runs (22 atoms, 40 k-points): from 3.0 min (bands at 4 k-points) to 4.3 min (bands at 10 k-points) on 32 vCPUs (AMD EPYC), summing to 12 min.", "Our DFT code, r²SCAN single point with band energies (22 atoms, 48 k-points, bands at 4 k-points): 10 s on 16 vCPUs (AMD EPYC).", "Our DFT code, r²SCAN DFPT permittivity and Born charges with their ground state (22 atoms, 18 k-points): 3.5 min on 16 vCPUs (AMD EPYC).", "Our DFT code, r²SCAN DFPT Γ-point phonons with their ground state (22 atoms, 18 k-points): 26 min on 16 vCPUs (AMD EPYC).", "pydefect, finite-size charge corrections, 18 runs: 2 to 3 s each on 4 vCPUs (AMD EPYC), summing to 37 s.", "Its runs, timed or not, include those on the perfect crystal, and the semilocal search for the defect's structures."]}}